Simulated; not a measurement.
{"formula": "Ba2WS5", "space_group": "I4mm", "property": "spin–orbit splittings at the band edges", "method": {"name": "r²SCAN with spin–orbit coupling", "program": "dft", "known_error": "In our tests on 11 semiconductors with no atom heavier than tellurium, r²SCAN's split-off energies were typically 5% under the measured ones (in Carrier and Wei, arXiv:cond-mat/0403409), while its gaps are usually too narrow, and its spin splittings have had only one test against measurement (Sakano et al., arXiv:1205.3005)."}, "notes": ["The bands, and so the gap, were made self-consistent with spin–orbit coupling, with no atom moved.", "Coordinates of k are in the reciprocal axes of the conventional cell."], "caution": "Some of these results are doubtful; see the notes after them.", "structure": {"cell": {"a": 7.129, "c": 8.515}, "sites": [["Ba", "4b", 0, 0.5, 0], ["W", "2a", 0, 0, 0.1951], ["S", "2a", 0, 0, 0.9451], ["S", "8c", 0.227, 0.227, 0.2582]], "relaxed_in": "r²SCAN+rVV10", "starting_structure": "a calculated one from the Alexandria database"}, "values": {"r²SCAN_gap_without_the_coupling_eV": 0.67, "r²SCAN_gap_with_the_coupling_eV": 0.67, "valence_top_at": "Γ", "conduction_bottom_at": "near k = (0.01, 0, 0.99)", "valence_spin_splitting_meV": 0, "valence_spin_splitting_coefficient_α_eV_Å": "under 0.05", "conduction_spin_splitting_meV": 3, "conduction_spin_splitting_coefficient_α_eV_Å": 0.16}, "ground_state": {"method": "r²SCAN+rVV10", "program": "dft", "energy_above_hull_meV_per_atom": 57, "magnetic_order": "none"}, "notes_on_the_results": {"notes": ["r²SCAN's gap with the coupling, 0.67 eV, is well under HSE06's with spin–orbit coupling, 1.20, which can make the spin splittings many times too large.", "Without the coupling, neither edge is a threefold level that lies clear of the other bands, so no split-off energy is given.", "Spins at the valence edge: the band's two branches lie within 1 meV of each other. Near Γ they have no splitting that is linear in k, or one with a coefficient under 0.05 eV Å. The fit gives about 0.023, which is too small to be resolved here.", "Spins at the conduction edge: the band's two branches lie 2.9 meV apart. The edge lies 0.012 Å⁻¹ from the zone-boundary point k = (0, 0, 1), where time reversal makes them meet, and under 1 meV lower than the band there. Near that point they part by 2αk, with a linear coefficient α of 0.16 eV Å across [0 0 1] and next to nothing along it. The spins circle round the point at right angles to k, in Rashba's pattern. Their component along any one axis makes up at most 50% of their squared length, with each direction of k weighted by its splitting squared. Rashba's pattern makes up 100% of the spins' squared length, with the same weights.", "The remaining notes are on the crystal's structure and ground state.", "At its size, the gap in r²SCAN+rVV10 is typically 20 to 40% too narrow, by our tests, and can be under half the real one."]}, "run_times": {"this_property": ["r²SCAN single point, 2 runs (8 atoms): 7 s (192 k-points) and 8 s (75 k-points) on 4 vCPUs (AMD EPYC).", "r²SCAN single point with band energies, 2 runs (8 atoms, 5×5×5 k-mesh): 9 s (bands at 59 k-points) and 11 s (bands at 6 k-points) on 4 vCPUs (AMD EPYC).", "r²SCAN+SOC single point with band energies (8 atoms, 4×4×4 k-mesh, with a search for the band edges over many further k-points): 17 s on 16 vCPUs (AMD EPYC).", "Together these used 6.9 vCPU-minutes."]}}